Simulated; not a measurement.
{"film": "amorphous In–Zn oxide (In:Zn = 1:2)", "defect": "two H in an oxygen vacancy", "method": "Plane-wave PAW DFT in VASP 6.6.1, with the potentials In_d, Ga_d_GW, Zn, O and H, at 450 eV, in a periodic amorphous cell of about 72 metal atoms, made self-consistent at the one k-point (¼, ¼, ¼). Each run begins with a rough one in PBEsol, which in a charged cell gives a BRMIX warning, as it starts from neutral atoms. Every run is a single point at a structure that r²SCAN relaxed in our DFT code, in a cell that a learned potential had quenched. A defect's structure is a minimum from a search about one site. It needn't be the lowest there, nor its charge the stable one. The cell has one defect for about 100 O, and a uniform background cancels any charge. Its O are matched to the perfect film's by the least movement, which also names any vacant site, and a distance from the defect is from the nearest of that site and its H. r²SCAN and LAK are meta-GGAs, and HSE06 is a screened hybrid. A shift is a core electron's binding energy, as XPS sees it, less its element's mean in the perfect cell. An initial-state shift has no hole, and is that of the depth of r²SCAN's 1s level, for the metals too. A shift with the hole comes from the cost in total energy of taking an electron from one atom's O 1s, In 3d, Ga 2p or Zn 2p shell and out of the cell, while the valence electrons relax, without spin, and the atoms and the other core electrons are held. That cost less the 1s level's depth is set against its mean over eight O, or two atoms of that metal, drawn at random from the perfect cell, and the difference is added to the initial-state shift. A defect's cell is aligned with the perfect one on the levels of the half of the atoms that lie furthest from the defect. The atoms described are any hydroxyl's O, the nearest metal to any H on metal and, where electrons are trapped, the nearby metal or pair of metals whose spheres gain most s electrons in r²SCAN. Beside an H, those must also match the metals that hold the electrons in our DFT code. If that leaves no O or no metal, the most changed one is added, which is that within 4 Å whose 1s level the defect moves most, up or down. In, Ga and Zn count as bonded to O within 2.65, 2.35 and 2.5 Å, and to H within 2.45, 2.2 and 2.25, and H to O within 1.3.", "film's_making": "The film is modelled by 7 cubic, periodic and stoichiometric cells of 156 atoms, with no surface and no hydrogen of their own. A learned potential cooled each from a melt, at 10 K/ps from 1,900 to 700 K, at no pressure. 1 more of this film's cells was dropped for beginning to crystallise. r²SCAN relaxed the cells to zero pressure, though a cube keeps a shear stress of about 1 GPa, and aged them: it put a vacancy (neutral, and +2) or a proton at each O, or a hydride beside each metal atom, relaxed, undid that and relaxed again, and kept any form that was over 0.04 eV lower with no O–O or metal–metal bond. A wider search can still find lower ones. A sputtered or ALD film isn't made so, and its structure may differ.", "known_errors": "An initial-state shift can have the wrong sign beside a defect: in our first 450 or so defects, r²SCAN's hole added 0.4 to 1.0 eV at a hydroxyl, and took 0.3 to 1.0 eV from a metal with trapped electrons, 0.2 ± 0.1 from a hydride's metal and 0.1 ± 0.2 from an O beside a vacancy. Beside a charged defect that was alone, with no free carriers, the shifts would be roughly 0.2 eV higher for each positive charge and lower for each negative one, which can be 100% of them, and that isn't added. The few drawn atoms leave the zero of the shifts with a hole unsure by about 0.04 eV, or 8% of a shift of 0.5 eV. In five defects' cells, a cutoff of 600 eV or four k-points moved r²SCAN's shifts by at most 0.01 eV, or 2% of their mean size. Between gases, such shifts were within about 5% of those of PySCF with all electrons, though each metal had only two or three gases. No larger cell was tried, and no second code has repeated a film.", "lab_check": "Against hydroxyls' measured O 1s shifts in eight crystalline hydroxides and oxyhydroxides, r²SCAN's were 14% (0.16 eV) off on average, mostly too small, which passes our bar of 25%. LAK's and HSE06's were 12% off. In amorphous InGaZnO₄, ZnGa₂O₄ and ZnAl₂O₄, seven separations of O 1s from a metal's line, less the same in that metal's own oxide, were 92% (0.23 eV) off in r²SCAN, which misses that bar, though the sources themselves scatter by 0.1 to 0.3 eV. The shifts of metal–metal bonds in GaSe and InSe had the right sign and were 33% too small, but are too few for a test. No shift at a vacancy or a hydride was checked.", "series": "XPS shifts: pairs of H in oxygen vacancies in amorphous In–Zn oxide (In:Zn = 1:2)", "cell": {"name": "cell 2, site 96, from a later search", "atoms_with_no_defect": "In24 Zn48 O84", "side_Å": 12.53, "film's_density_g/cm³": 6.17}, "charge": "0", "hydrogen_is": "two H on metals", "metals_about_the_vacant_site_in_the_perfect_film": "In4", "atoms_within_4_Å_of_the_defect_or_described_below,_by_their_numbers_in_this_cell,_xyz_in_Å": "the vacant site: -2.33 2.71 -2.38; H 155: 0.00 0.00 0.00; H 156: -2.07 0.99 1.53; Zn 41: -2.80 2.45 1.96; Zn 56: 0.02 -1.70 0.31; O 140: -1.99 2.71 -0.65; Zn 33: -1.87 0.01 2.99; In 18: -1.64 0.71 -0.37; In 15: -4.00 3.52 -1.16; O 83: -3.59 4.58 -3.08; O 92: -4.54 1.61 -1.83; O 134: 0.75 1.41 2.03; O 97: 1.50 1.67 -1.39; In 6: -1.83 0.75 -4.10; O 104: -1.36 -0.16 -2.27; In 8: -1.68 5.26 -2.76; Zn 42: 1.65 2.08 0.43; O 109: -1.08 -1.53 1.93; O 124: -3.33 2.07 3.72; O 139: -3.69 -0.79 2.87; O 131: -0.20 2.11 -4.06; O 133: 1.95 -1.87 0.64; O 118: -3.12 -0.93 -0.20; O 85: -1.28 3.73 2.19; O 122: -0.12 4.52 -1.64; Zn 53: 0.65 2.92 -2.55; O 149: -0.47 -2.66 -1.34; Zn 49: 0.10 -1.32 -2.83; In 20: 2.13 -0.10 2.28; O 114: -2.76 2.07 -5.51; O 152: -4.36 3.23 1.01; In 17: -3.46 4.09 -5.15; O 74: -2.98 5.30 -0.33; O 120: -1.08 0.26 4.69; O 123: -1.32 4.89 -4.79; In 3: -1.04 4.45 0.26; Zn 50: -2.33 -1.95 -1.67; In 12: -3.15 -2.38 1.52; Zn 43: -5.40 -0.01 2.33; Zn 32: -2.03 1.91 5.14; O 128: 3.41 1.07 1.06; O 129: -5.36 2.94 -4.58; O 75: -3.59 -0.33 -4.23; Zn 46: -4.79 -0.12 -0.92; In 10: 0.68 3.24 3.03; Zn 61: -6.11 2.05 -2.84; Zn 38: 3.08 -2.17 -1.03; O 141: 1.84 -2.17 -2.76", "about_this_form": ["The film doesn't go back once this defect is undone, so its changes include a lasting rearrangement."], "atoms": [{"line": "O 1s of atom 134", "is": "the most changed O within 4 Å", "neighbours_(and_how_many_O_each_metal_has)": "Zn at 1.96 Å (4 O), In at 2.06 Å (5 O), In at 2.09 Å (6 O)", "from_the_defect_Å": 2.58, "in_the_perfect_film": "Zn at 2.04 Å (4 O), Zn at 2.05 Å (4 O), In at 2.08 Å (5 O), In at 2.26 Å (6 O)", "moved_from_there_Å": 0.54, "initial-state_shift_in_r²SCAN_eV": -0.14, "of_which_the_change_from_the_perfect_film_eV": -0.9, "shift_with_the_hole_eV": {"r²SCAN": -0.17, "LAK": -0.15, "HSE06": -0.16}}, {"line": "Zn 2p of atom 56", "is": "the nearest metal to an H on metal", "neighbours": "O at 1.97, 1.97 and 1.97 Å; H at 1.73 Å; nearest metal In at 3.00 Å", "from_the_defect_Å": 1.73, "in_the_perfect_film": "O at 1.90, 1.91 and 1.92 Å; nearest metal Zn at 2.92 Å", "moved_from_there_Å": 0.39, "initial-state_shift_in_r²SCAN_eV": 0.48, "of_which_the_change_from_the_perfect_film_eV": -0.28, "shift_with_the_hole_eV": {"r²SCAN": 0.18, "LAK": 0.11, "HSE06": 0.16}}, {"line": "Zn 2p of atom 41", "is": "the nearest metal to an H on metal", "neighbours": "O at 1.88, 1.99 and 2.00 Å; H at 1.68 Å; nearest metal Zn at 2.80 Å", "from_the_defect_Å": 1.68, "in_the_perfect_film": "O at 1.85, 1.96, 2.05 and 2.05 Å; nearest metal Zn at 2.83 Å", "moved_from_there_Å": 0.13, "initial-state_shift_in_r²SCAN_eV": 0.3, "of_which_the_change_from_the_perfect_film_eV": 0.0, "shift_with_the_hole_eV": {"r²SCAN": 0.0, "LAK": -0.06, "HSE06": -0.04}}], "other_atoms_within_4_Å": {"columns": "the atom (and its neighbours), its distance from the defect in Å, its initial-state shift in r²SCAN, and the change in that from the perfect film, in eV", "rows": ["O 140 (In3, was In2Zn2) 1.76 -0.29 -0.63", "Zn 33 (3 O and 1 H, was 4 O) 1.76 0.06 -0.39", "In 18 (3 O and 2 H, was 5 O) 1.82 0.41 0.17", "In 15 (6 O) 2.23 -0.15 -0.42", "O 83 (In3Zn) 2.36 0.24 0.44", "O 92 (InZn2, was In2Zn2) 2.53 -0.39 -0.43", "O 97 (InZn2) 2.64 0.14 -0.06", "In 6 (5 O, was 6 O) 2.65 -0.23 0.07", "O 104 (In2Zn2) 2.65 -0.04 0.10", "In 8 (4 O, was 6 O) 2.66 0.35 0.32", "Zn 42 (4 O) 2.69 0.33 -0.15", "O 109 (InZn3) 2.70 -0.15 -0.42", "O 124 (Zn3) 2.74 -0.90 -0.31", "O 139 (In2Zn2) 2.76 -0.07 -0.16", "O 131 (In2Zn2) 2.77 0.16 0.05", "O 133 (In2Zn2) 2.78 0.39 0.02", "O 118 (In2Zn2) 2.79 0.22 -0.02", "O 85 (In3Zn) 2.92 0.12 0.13", "O 122 (In2Zn2) 2.95 0.51 0.08", "Zn 53 (4 O) 2.98 -0.25 -0.05", "O 149 (Zn4) 3.02 -0.04 -0.22", "Zn 49 (4 O) 3.12 0.67 0.04", "In 20 (5 O) 3.13 0.38 -0.17", "O 114 (In3Zn) 3.22 0.04 0.10", "O 152 (InZn3) 3.25 0.29 -0.03", "In 17 (6 O) 3.29 -0.06 -0.09", "O 74 (In2Zn2, was In3Zn2) 3.37 0.03 -0.22", "O 120 (Zn3, was InZn3) 3.39 -0.79 -0.71", "O 123 (In3Zn) 3.40 0.41 0.12", "In 3 (5 O, was 6 O) 3.42 -0.08 -0.07", "Zn 50 (4 O) 3.47 0.02 0.03", "In 12 (6 O) 3.54 -0.37 -0.25", "Zn 43 (4 O) 3.57 0.19 -0.08", "Zn 32 (4 O) 3.72 -0.60 -0.31", "O 128 (InZn3, was InZn2) 3.73 0.28 0.23", "O 129 (In3Zn) 3.75 -0.03 -0.06", "O 75 (In2Zn) 3.77 -0.61 -0.15", "Zn 46 (4 O) 3.83 -0.03 -0.29", "In 10 (6 O) 3.85 0.03 -0.11", "Zn 61 (4 O) 3.87 -0.23 -0.42", "Zn 38 (4 O) 3.90 0.11 0.00", "O 141 (InZn3) 3.96 0.62 -0.06"]}, "initial-state_shifts_in_r²SCAN_of_the_cell's_83_O": {"mean_change_from_the_perfect_film_of_the_24_within_4_Å_eV": -0.13, "greatest_eV": {"here": 0.79, "at_the_same_sites_in_the_perfect_film": 0.76}, "number_over_+0.8_eV": {"here": 0, "at_the_same_sites_in_the_perfect_film": 0}}, "mean_seconds_for_one_hole_on_16_vCPUs,_with_the_last_two_starting_from_r²SCAN's_orbitals": {"the start in PBEsol": 216, "r²SCAN": 413, "LAK": 594, "HSE06": 2272}, "run_times": ["r²SCAN ground state, with core levels and field gradients, in VASP, 2 runs (156 to 157 atoms): 459 to 508 s each on 16 vCPUs (AMD EPYC).", "single points with a core hole in r²SCAN, then LAK, then HSE06, in VASP, 3 runs (157 atoms): 3,297 to 3,822 s each on 16 vCPUs (AMD EPYC).", "LAK ground state, with core levels and field gradients, in VASP (157 atoms): 592 s on 16 vCPUs (Intel Xeon).", "HSE06 ground state, with core levels and field gradients, in VASP (157 atoms): 3,104 s on 16 vCPUs (AMD EPYC)."]}